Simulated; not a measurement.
{"formula": "CsYCoBr6", "space_group": "C2", "property": "effective masses", "method": {"name": "r²SCAN+U+rVV10 without spin–orbit coupling or phonons, as the bare bands' conductivity masses, averaged over each edge's carriers at 300 K", "program": "The DFT code and BoltzTraP2 26.3.1"}, "notes": ["A carrier's mass is the harmonic mean over directions.", "The distance to the next band is the least at one k-point, among the states within 0.1 eV of the edge.", "A density-of-states mass is that of one band with both spins which would hold as many carriers.", "The moments are held in their order, which a real crystal may have lost at 300 K. Another order, even of nearly the same energy, can halve or double a heavy mass.", "Values are capped at 50 mₑ. A heavier mass is only rough, and the interpolation's noise can make it far too light.", "These masses can depend strongly on the U, and with the same U two codes differed by a quarter in one of our tests. Real carriers in such a crystal may hop as small polarons, which are left out.", "Coordinates of k are in the reciprocal axes of the conventional cell.", "The remaining notes are on the crystal's structure and ground state.", "The crystal's structure is within 0.1 Å of space group P312.", "In our tests on five chlorides and bromides, the gap in r²SCAN with a U was up to 1.5 eV too narrow.", "r²SCAN+U+rVV10 can choose the wrong magnetic order, or give one to a crystal that really has none.", "With a U, an order of the d orbitals can distort a crystal far more than it really does."], "caution": "Some of these results are doubtful; see the notes after them.", "values": {"electron_mass_mₑ": 36, "electron_masses_by_direction_mₑ": {"along b": 22, "at 2° from a": 29, "at 2° from the normal to the ab plane": "over 50"}, "electron_density_of_states_mass_mₑ": 9.2, "effective_density_of_conduction_states_at_300_K_per_cm3": 7e+20, "conduction_bottom_at": "zone-boundary point k = (0, 1, 0)", "distance_to_the_next_conduction_band_of_its_spin_eV": 0.44, "distance_to_the_conduction_bottom_of_the_other_spin_eV": 1.35, "hole_mass_mₑ": 5.1, "hole_masses_by_direction_mₑ": {"along b": 3.7, "along a": 3.9, "along c": 18}, "hole_density_of_states_mass_mₑ": 4.5, "effective_density_of_valence_states_at_300_K_per_cm3": 2.4e+20, "valence_top_at": "Γ", "distance_to_the_next_valence_band_of_its_spin_eV": 0.01, "distance_to_the_valence_top_of_the_other_spin_eV": 0.12}, "structure": {"cell": {"a": 6.926, "b": 12.06, "c": 8.101, "beta": 90.01}, "sites": [["Cs", "2a", 0, 0, 0], ["Y", "2b", 0, 0.6662, 0.5], ["Co", "2b", 0, 0.3335, 0.5], ["Br", "4c", 0.1299, 0.4906, 0.3059], ["Br", "4c", 0.1666, 0.1867, 0.3093], ["Br", "4c", 0.1956, 0.8222, 0.3085]], "relaxed_in": "r²SCAN+U+rVV10 (U = 2.3 eV on Co)", "starting_structure": "a calculated one from the Alexandria database"}, "ground_state": {"method": "r²SCAN+U+rVV10", "program": "dft", "energy_above_hull_meV_per_atom": 56, "magnetic_order": "ferromagnetic", "kind_of_order_is_decided_in_this_method": false}, "notes_on_the_results": {"notes": ["Electrons, whose edge lies at the zone-boundary point k = (0, 1, 0): 22.1 mₑ along b, 28.6 at 2° from a and 480 at 2° from the normal to the ab plane, with a harmonic mean of 36.5. Their density-of-states mass, that of one band with both spins which would hold as many carriers as all their valleys do, is 9.17 mₑ. At the edge's own wavevector, the next band of its spin lies 0.59 eV higher. Among the states within 0.1 eV of the edge, that vertical distance falls to about 0.44 eV. The other spin's edge lies about 1.35 eV higher.", "The remaining notes are on the crystal's structure and ground state.", "The crystal's relaxation began in space group P312 with 9 atoms in the primitive cell, and didn't keep that symmetry.", "The magnetic order is undecided, since the lowest states are too close to rank with confidence.", "The gap depends on the order: in r²SCAN+U+rVV10 and on the same k-points, another state, with opposed spins and no net moment, has a gap that is 0.07 eV wider."], "on_the_method": {"known_error": "We have no test on magnets or on bands as narrow as its electrons' and holes', whose masses depend strongly on the functional and the U, and whose real carriers often hop as small polarons."}}, "run_times": {"this_property": ["r²SCAN+U+rVV10 single point with band energies, 6 runs (9 atoms, 180 k-points, spin-polarised): from 33 s (bands at 1 k-point) to 75 s (bands at 320 k-points) on 16 vCPUs (Intel Xeon), summing to 5.6 min.", "BoltzTraP2, band interpolation and Boltzmann transport (9 atoms, 10 bands, 566 irreducible k-points): 5 s on 4 vCPUs (AMD EPYC).", "Together these used 90 vCPU-minutes."]}}